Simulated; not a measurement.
{"series": "Permittivity and gap: perovskite BaMO₃ with 2 Ta for M and 1 Ba vacancy in 8 formula units, in the lowest arrangement found, stress-free", "what_changes": "M", "about": "These values are gathered from the members' own records, and the series may have further members that aren't given here. A pair of members is compared in the methods that have both. The methods disagree on it if two put it in opposite orders, each by more than any stated margin, and it's otherwise too close to tell if one is within that margin. Signs are counted likewise. A percentage is null where the mean size is within the margin. Agreement between methods doesn't show that they're right.", "quantities": [{"quantity": "1000 over the mean static permittivity", "methods_and_checks": [{"for": ["Ti"], "about": "DFT in VASP at 0 K, in small ordered cells, from structures that the learned potential PET-MAD proposed. Each functional has its own relaxations. A ferroelectric cell's permittivity is that of one frozen domain. So a dopant or strain that makes it more polar can lower it here, and yet raise it at room temperature, by bringing the Curie point nearer. No such permittivity has a check against measurements. Of the checks against measurements that bear on such cells, r²SCAN+rVV10 passed 2 and missed 3, as the members' records say. It missed the check of changes with doping and alloying. A doped cell is one arrangement in one shape of cell, either of which can decide the sign of a change."}, {"for": ["Zr"], "about": "DFT in VASP at 0 K, in small ordered cells, from structures that the learned potential PET-MAD proposed. Each functional has its own relaxations. A ferroelectric cell's permittivity is that of one frozen domain. So a dopant or strain that makes it more polar can lower it here, and yet raise it at room temperature, by bringing the Curie point nearer. No such permittivity has a check against measurements. Of the checks against measurements that bear on such cells, r²SCAN+rVV10 passed 2 and missed 1, as the members' records say. It missed the check of changes with doping and alloying. A doped cell is one arrangement in one shape of cell, either of which can decide the sign of a change."}], "members": [{"member": "Ti", "note": "By formal charges, its ions' shifts give a polarisation in µC/cm² of 17.3 in r²SCAN+rVV10, 16.9 in PBEsol and 13.7 in the LDA. Its own record lists a doubt.", "r²SCAN+rVV10": 10.8, "PBEsol": 11.0, "LDA": 12.1}, {"member": "Zr", "r²SCAN+rVV10": 18.9, "PBEsol": 15.0, "LDA": 16.8}], "agreement": {"margin": 0.4, "all methods": {"on_each_member's_sign": {"agree": 2, "disagree": 0}, "on_each_pair's_order": {"agree": 1, "disagree": 0}}, "PBEsol against r²SCAN+rVV10": {"on_each_member's_sign": {"agree": 2, "disagree": 0}, "on_each_pair's_order": {"agree": 1, "disagree": 0}, "mean_difference": -1.85, "mean_absolute_difference_as_percent_of_the_mean_size": 13.8, "mean_absolute_difference_in_changes_between_members_as_percent_of_their_mean_size": 50.6}, "LDA against r²SCAN+rVV10": {"on_each_member's_sign": {"agree": 2, "disagree": 0}, "on_each_pair's_order": {"agree": 1, "disagree": 0}, "mean_difference": -0.4, "mean_absolute_difference_as_percent_of_the_mean_size": 11.4, "mean_absolute_difference_in_changes_between_members_as_percent_of_their_mean_size": 42.0}}}, {"quantity": "the permittivity between fields of ±1 MV/cm along the most polarisable axis", "methods_and_checks": [{"for": ["Ti"], "about": "DFT in VASP at 0 K, in small ordered cells, from structures that the learned potential PET-MAD proposed. Each functional has its own relaxations. Of the checks against measurements that bear on such cells, r²SCAN+rVV10 passed none and missed 1, as the members' records say. A doped cell is one arrangement in one shape of cell, either of which can decide the sign of a change."}, {"for": ["Zr"], "about": "DFT in VASP at 0 K, in small ordered cells, from structures that the learned potential PET-MAD proposed. Each functional has its own relaxations. For such cells it has no check against measurements. A doped cell is one arrangement in one shape of cell, either of which can decide the sign of a change."}], "members": [{"member": "Ti", "note": "The field switches it in the LDA. Its own record lists a doubt.", "r²SCAN+rVV10": 98.4, "PBEsol": 101.0, "LDA": 194.0}, {"member": "Zr", "r²SCAN+rVV10": 52.1, "PBEsol": 65.0, "LDA": 58.6}], "agreement": {"margin": 3.0, "all methods": {"on_each_member's_sign": {"agree": 2, "disagree": 0}, "on_each_pair's_order": {"agree": 1, "disagree": 0}}, "PBEsol against r²SCAN+rVV10": {"on_each_member's_sign": {"agree": 2, "disagree": 0}, "on_each_pair's_order": {"agree": 1, "disagree": 0}, "mean_difference": 7.75, "mean_absolute_difference_as_percent_of_the_mean_size": 10.3, "mean_absolute_difference_in_changes_between_members_as_percent_of_their_mean_size": 22.2}, "LDA against r²SCAN+rVV10": {"on_each_member's_sign": {"agree": 2, "disagree": 0}, "on_each_pair's_order": {"agree": 1, "disagree": 0}, "mean_difference": 51.0, "mean_absolute_difference_as_percent_of_the_mean_size": 67.8, "mean_absolute_difference_in_changes_between_members_as_percent_of_their_mean_size": 192.4}}}, {"quantity": "the gap, in eV", "methods_and_checks": ["DFT in VASP at 0 K, in small ordered cells, from structures that the learned potential PET-MAD proposed. Each functional has its own relaxations, but for the hybrids and any G₀W₀, which are on the r²SCAN+rVV10 structures. Of the checks against measurements that bear on such cells, HSE06 passed 1 and missed none, as the members' records say. A doped cell is one arrangement in one shape of cell, either of which can decide the sign of a change."], "members": [{"member": "Ti", "note": "Its own record lists a doubt.", "r²SCAN+rVV10": 2.33, "PBEsol": 1.94, "LDA": 1.87, "HSE06": 3.41, "dielectric-dependent hybrid": 3.46}, {"member": "Zr", "r²SCAN+rVV10": 3.5, "PBEsol": 2.96, "LDA": 2.97, "HSE06": 4.5, "dielectric-dependent hybrid": 4.81}], "agreement": {"margin": 0.02, "all methods": {"on_each_member's_sign": {"agree": 2, "disagree": 0}, "on_each_pair's_order": {"agree": 1, "disagree": 0}}, "PBEsol against r²SCAN+rVV10": {"on_each_member's_sign": {"agree": 2, "disagree": 0}, "on_each_pair's_order": {"agree": 1, "disagree": 0}, "mean_difference": -0.465, "mean_absolute_difference_as_percent_of_the_mean_size": 16.0, "mean_absolute_difference_in_changes_between_members_as_percent_of_their_mean_size": 12.8}, "LDA against r²SCAN+rVV10": {"on_each_member's_sign": {"agree": 2, "disagree": 0}, "on_each_pair's_order": {"agree": 1, "disagree": 0}, "mean_difference": -0.495, "mean_absolute_difference_as_percent_of_the_mean_size": 17.0, "mean_absolute_difference_in_changes_between_members_as_percent_of_their_mean_size": 6.0}, "HSE06 against r²SCAN+rVV10": {"on_each_member's_sign": {"agree": 2, "disagree": 0}, "on_each_pair's_order": {"agree": 1, "disagree": 0}, "mean_difference": 1.04, "mean_absolute_difference_as_percent_of_the_mean_size": 35.7, "mean_absolute_difference_in_changes_between_members_as_percent_of_their_mean_size": 6.8}, "dielectric-dependent hybrid against r²SCAN+rVV10": {"on_each_member's_sign": {"agree": 2, "disagree": 0}, "on_each_pair's_order": {"agree": 1, "disagree": 0}, "mean_difference": 1.22, "mean_absolute_difference_as_percent_of_the_mean_size": 41.9, "mean_absolute_difference_in_changes_between_members_as_percent_of_their_mean_size": 15.4}}}]}